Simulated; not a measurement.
{"formula": "La7ScAl8O24", "space_group": "Pm-3m", "property": "orbital make-up of the electronic states", "method": {"name": "r²SCAN, with Löwdin's projections of the states", "program": "our DFT code", "known_error": "In our tests on 61 crystals, our DFT code and VASP agreed within 0.05 eV on a centre and 1 point on a share nine times in ten, but another choice of orbitals often changes a share by 10 to 60% of itself, and typically moves a centre by 0.1 eV, or by 0.3 for an early metal's d and 0.7 for a metal's p."}, "notes": ["Our DFT code projects the states on free atoms' orbitals, made orthogonal by Löwdin's method, and our own script averages over energy, so counts and shares are approximate.", "A shell's centre is the mean energy of the middle 80% of its filled states, over all its element's atoms, and its marks are the means around their 10% and 90% points. Its count includes its share of the bonds, so a formally empty shell has one too.", "What a shell has below the lowest energy that is counted, as in the 2s bands of N, O and F, is left out, so its count can be short.", "Energies are from the valence-band top, and states are counted down to −12 eV. A shell may have gaps between its marks, so its centre is a mean and needn't be a level. Weight in a distant band can pull a mark far out, and the centre too.", "The shares of the highest filled and the lowest empty state are means over any states that are degenerate with them. Those within 0.3 eV can differ, since a flatter band nearby can outweigh that state.", "The rest of the states lies in shells that aren't named, such as most elements' outer s, or in no orbital, as between the atoms. Most metals' empty p shells aren't projected on, so their neighbours' counts and shares take in part of that weight.", "The d shells of La and Sc are wide enough to take in part of the neighbours' states, so their weight in the filled states can be too high.", "The f shell of La is empty in the free atom, so its count is mixed in from other states, and its weight in the filled states depends much on the projection.", "The remaining notes are on the crystal's structure and ground state.", "The gap in r²SCAN is typically 20 to 30% too narrow, by our tests."], "structure": {"cell": {"a": 7.533}, "sites": [["La", "1a", 0, 0, 0], ["La", "3c", 0, 0.5, 0.5], ["La", "3d", 0.5, 0, 0], ["Sc", "1b", 0.5, 0.5, 0.5], ["Al", "8g", 0.2524, 0.2524, 0.2524], ["O", "12i", 0, 0.2511, 0.2511], ["O", "12j", 0.5, 0.2544, 0.2544]], "relaxed_in": "r²SCAN", "starting_structure": "a calculated one from the Materials Project"}, "values": {"filled_shells": {"La 5d": {"electrons_per_atom": 1.1, "centre_eV": -2.76, "lower_mark_eV": -4.8, "upper_mark_eV": -1.0}, "La 4f": {"electrons_per_atom": 0.2, "centre_eV": -1.72, "lower_mark_eV": -4.2, "upper_mark_eV": -0.4}, "Sc 3d": {"electrons_per_atom": 1.1, "centre_eV": -2.22, "lower_mark_eV": -4.2, "upper_mark_eV": -0.7}, "Al 3p": {"electrons_per_atom": 0.6, "centre_eV": -4.1, "lower_mark_eV": -5.7, "upper_mark_eV": -2.1}, "O 2p": {"electrons_per_atom": 5.0, "centre_eV": -2.32, "lower_mark_eV": -5.0, "upper_mark_eV": -0.5}}, "shares_within_0.3_eV_of_the_valence_band_top_percent": {"O 2p": 94, "La 5d": 2, "La 4f": 2, "Sc 3d": 1, "the rest": 1}, "shares_within_0.3_eV_of_the_conduction_band_bottom_percent": {"Sc 3d": 82, "O 2p": 7, "La 5d": 6, "La 4f": 2, "the rest": 3}, "shares_of_the_highest_filled_state_percent": {"O 2p": 95, "La 4f": 4, "the rest": 1}, "shares_of_the_lowest_empty_state_percent": {"Sc 3d": 71, "La 5d": 22, "O 2p": 4, "the rest": 4}}, "ground_state": {"method": "r²SCAN", "program": "our DFT code", "energy_above_hull_meV_per_atom": 65, "magnetic_order": "none"}, "run_times": {"this_property": ["Our DFT code, r²SCAN single point with density of states (40 atoms, 4×4×4 k-mesh, 8×8×8 k-mesh for the density of states): 36 s on 16 vCPUs (AMD EPYC)."]}}